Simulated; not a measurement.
{"formula": "K3B6O10Br", "space_group": "R3m", "property": "point defect", "of": {"defect": "interstitial O"}, "method": {"name": "r²SCAN supercell at one k-point, searched from several starting structures in PBEsol, corrected for its size, and set against HSE06's band edges", "program": "VASP 6.6.1, with our DFT code for the band edges and the permittivity, and pydefect 0.10.1 for the correction"}, "notes": ["Charges from +2 to −2 were calculated, in a supercell of 80 atoms whose images lie 10.1 Å apart. There, at one mean-value k-point, away from Γ, VASP relaxed 16 defect structures with PBEsol, and then, with r²SCAN, the best at each charge that the defect held. A relaxation stops, often at its first step in the second functional, once it is predicted to gain under 4 meV more in the first or 8 meV in the second, and that gain is counted. One that runs out of steps may have up to 50 meV left. The size correction (after Kumagai and Oba) uses a static permittivity of 4.9 to 5.1 by axis.", "Each charge's spin was chosen at a k-point that splits degenerate levels, and in PBEsol unless another came close there, so a higher one may be the true one. Only its likeliest places were calculated, so a lower one may have been missed. Only the nearest neighbours are listed, so longer bonds may be left out.", "The remaining notes are on the crystal's structure and ground state.", "The gap in r²SCAN is typically 20 to 30% too narrow, by our tests."], "caution": "Some of these results are doubtful; see the notes after them.", "values": {"stable_charges": null, "transition_levels": null, "formation_energy_with_fermi_level_at_valence_band_top_eV": null, "formation_energy_with_fermi_level_in_mid_gap_eV": null}, "structure": {"cell": {"a": 10.114, "c": 8.859}, "sites": [["K", "9b", 0.1527, 0.8473, 0], ["B", "9b", 0.1501, 0.8499, 0.5538], ["B", "9b", 0.2461, 0.7539, 0.3359], ["O", "3a", 0, 0, 0.6624], ["O", "9b", 0.2222, 0.7778, 0.4928], ["O", "18c", 0.1002, 0.4328, 0.2572], ["Br", "3a", 0, 0, 0.2205]], "relaxed_in": "r²SCAN", "starting_structure": "a measured one from the Crystallography Open Database"}, "ground_state": {"method": "r²SCAN", "program": "our DFT code", "energy_above_hull_meV_per_atom": 0, "magnetic_order": "none"}, "notes_on_the_results": {"notes": ["The band edges are HSE06's, by our DFT code, 6.7 eV apart. Aligned by the mean electrostatic potential, HSE06's valence-band top lies 0.49 eV below r²SCAN's, and its conduction-band bottom 0.23 eV above r²SCAN's, whose gap is 5.93 eV with the supercell's settings. Unless it is said below, a deep level stays put while those edges move, so its depth changes by that edge's shift.", "The defect's levels aren't settled, since at a charge of +2, +1 and −2 a run didn't finish or didn't settle.", "The study goes on without counting those runs of the defect, so none of the numbers below is settled. As the Fermi level rises through the gap, the defect's charge goes from 0 to −1, then −2. (0/−1) lies 2.80 eV above the valence-band top and 3.85 eV below the conduction-band bottom. (−1/−2) lies 4.01 eV above the valence-band top and 2.64 eV below the conduction-band bottom.", "At a charge of −2, it has 1 B at 1.36 Å. At a charge of −1, with one unpaired electron and 72% of the atoms' spin on one O, it has 1 B at 1.45 Å. At a charge of 0, it has 1 Br at 1.81 Å, and one Br atom has moved 0.8 Å away from it.", "Formation energy, not settled: 1.82 eV with the Fermi level in mid-gap (2.35 eV at the valence-band top and −4.15 eV at the conduction-band bottom), under the conditions of growth that favour the defect most, with a chemical potential, counted from the element at 0 K, of −1.10 eV for O, in equilibrium with O₂ gas at 1000 K and 1 bar. Under the conditions that favour it least, it costs 3.27 eV more. Where the energy is below zero, the defect would form until it had moved the Fermi level.", "At a charge of 0 the defect can capture an electron from the conduction-band bottom, which frees 3.85 eV. Its luminescence isn't settled, since its levels aren't, so these numbers are only for information. The atoms then rearrange, by 27.6 amu^½ Å in mass-weighted distance, and give 3.72 eV to phonons, so the emission peaks at 0.13 eV. Of that relaxation, 0.35 eV is the correction for the cell's size, mostly for the ions' polarisation beyond it. The motion and its forces are only those within the cell. An atom moves by 1.5 Å or more, so that distance is too long if a like site lies nearer. By the forces that set off that motion, the phonons' mean energy is 38 meV, and so the Huang–Rhys factor is 98. That makes the band 0.89 eV wide at half its height in the cold, and 1.12 eV at 300 K. The two states' parabolas cross 0.00 eV up, which is the classical barrier to capture without light. Any error in HSE06's gap passes into these energies.", "At a charge of +2, +1 and −2 at least one starting structure didn't settle, or rearranged the whole cell, and is left out."], "on_the_method": {"known_error": "This sort of defect wasn't checked systematically, but donors' levels deeper than 0.1 eV were 0.4 eV from measured ones on average, and anion vacancies' 0.6 eV; formation energies were 0.5 eV off for Schottky and Frenkel pairs, nearly all in halides, and a like calculation of neutral oxygen vacancies was 0.8 eV off."}}, "run_times": {"this_property": ["Our DFT code, r²SCAN single point (20 atoms, 54 k-points): 11 s on 4 vCPUs (AMD EPYC).", "Our DFT code, HSE06 single point (20 atoms, 3×3×3 k-mesh): 18 s on 16 vCPUs (Intel Xeon).", "Our DFT code, r²SCAN single point with band energies (20 atoms, 100 k-points, bands at 4 k-points): 15 s on 4 vCPUs (Intel Xeon).", "Our DFT code, r²SCAN DFPT Γ-point phonons, permittivity and Born charges with their ground state (20 atoms, 54 k-points, further k-points of its own for the field's response): 35 s on 16 vCPUs (AMD EPYC).", "pydefect, finite-size charge corrections, 13 runs: 2 to 3 s each on 4 vCPUs, summing to 29 s.", "Its runs, timed or not, include those on the perfect crystal, and any on an element, but not those behind its hull of competing phases."]}}